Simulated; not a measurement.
{"formula": "Cs2Mg3GeAs4", "space_group": "C222", "property": "effective masses", "method": {"name": "r²SCAN+rVV10 without spin–orbit coupling or phonons, as the bare bands' conductivity masses, averaged over each edge's carriers at 300 K", "program": "The DFT code and BoltzTraP2 26.3.1", "known_error": "In our tests against HSE06 with spin–orbit coupling, r²SCAN's mean masses were 8% off for the electrons of 12 semiconductors and 13% off for the holes of nine, which were mostly too light."}, "notes": ["A carrier's mass is the harmonic mean over directions.", "The distance to the next band is the least at one k-point, among the states within 0.1 eV of the edge.", "Coordinates of k are in the reciprocal axes of the conventional cell."], "caution": "The crystal's structure or ground state is in some doubt; see the notes after the results.", "structure": {"cell": {"a": 6.153, "b": 14.983, "c": 6.146}, "sites": [["Cs", "4k", 0.25, 0.25, 0.2483], ["Mg", "2a", 0, 0, 0], ["Mg", "2b", 0, 0.5, 0], ["Mg", "2c", 0.5, 0, 0.5], ["Ge", "2d", 0, 0, 0.5], ["As", "8l", 0.2334, 0.0987, 0.7332]], "relaxed_in": "r²SCAN+rVV10", "starting_structure": "a calculated one, made by putting other elements into a structure from the Materials Project or the Crystallography Open Database and relaxing it with the learned potential PET-OMat"}, "values": {"electron_mass_mₑ": 0.46, "electron_masses_by_direction_mₑ": {"along a": 0.31, "along c": 0.34, "along b": 3.0}, "electron_density_of_states_mass_mₑ": 1.2, "effective_density_of_conduction_states_at_300_K_per_cm3": 3.3e+19, "conduction_bottom_at": "Γ", "distance_to_the_next_conduction_band_eV": 0.99, "hole_mass_mₑ": 1.1, "hole_masses_by_direction_mₑ": {"along b": 0.73, "along a": 1.1, "along c": 2.3}, "hole_density_of_states_mass_mₑ": 2.0, "effective_density_of_valence_states_at_300_K_per_cm3": 7e+19, "valence_top_at": "near k = (0, 0, 0.4)", "distance_to_the_next_valence_band_eV": 0.0}, "ground_state": {"method": "r²SCAN+rVV10", "program": "dft", "energy_above_hull_meV_per_atom": 0, "magnetic_order": "none"}, "notes_on_the_results": {"notes": ["The remaining notes are on the crystal's structure and ground state.", "At its size, the gap in r²SCAN+rVV10 is typically 20 to 40% too narrow, by our tests, and can be under half the real one."]}, "run_times": {"this_property": ["r²SCAN+rVV10 single point with band energies, 2 runs (10 atoms, 36 k-points): 10 s (bands at 1 k-point) and 35 s (bands at 42 k-points) on 4 vCPUs (Intel Xeon).", "r²SCAN+rVV10 single point with band energies, 5 runs (10 atoms, 36 k-points): from 20 s (bands at 253 k-points) to 27 s (bands at 320 k-points) on 16 vCPUs (Intel Xeon), summing to 2.0 min.", "BoltzTraP2, band interpolation and Boltzmann transport (10 atoms, 4 bands, 769 irreducible k-points): 16 s on 4 vCPUs (Intel Xeon).", "Together these used 37 vCPU-minutes."]}}